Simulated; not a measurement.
{"formula": "Ba2CaBi2", "space_group": "Cmc2_1", "property": "phonon spectrum", "method": {"name": "harmonic phonons by finite displacements in r²SCAN+rVV10", "program": "The DFT code for the forces and phonopy 4.13 for the interpolation, with our own scripts for the force constants and sums", "known_error": "In our tests of r²SCAN on insulators without moments, the highest optical frequency at Γ, without any longitudinal shift, was typically 1.3% from the measured one (91 crystals) and the entropy at 298 K 1.2% (62), with nine in ten within about 6 and 4%, but one soft polar mode was 30% too low."}, "notes": ["The force constants are from frozen waves at 6 distinct wavevectors, on a superlattice that is at least 10 Å across.", "The LO–TO splitting is from Born charges and ε∞ found by perturbation theory with r²SCAN.", "The optical frequencies at Γ are without the shift of the longitudinal modes.", "The sums over the modes are given whether or not the crystal survives to each temperature, and leave out anharmonicity and thermal expansion.", "An instability between the calculated wavevectors could be missed, as could a weak one to a uniform strain.", "The Debye temperature is that of a Debye spectrum with the same mean frequency, and can lie far from the usual one, which rests on the sound waves.", "The dispersion's lines are in the reciprocal axes of the conventional cell, and run from Γ up to the wave that doubles the primitive cell. A point with * is interpolated, which is least sure for the lowest branches, and can make a real mode imaginary. At ζ = 0 the longitudinal modes have their shift for that direction.", "Wavevectors q are in the reciprocal axes of the conventional cell. After ≡ comes the shortest equivalent one.", "The vibrations are calculated without spin–orbit coupling, which can shift them with such heavy atoms.", "The remaining notes are on the crystal's structure and ground state.", "Without spin–orbit coupling, the gap in r²SCAN+rVV10 of a compound of Pb, Bi or Po can be far wider than the real one, as it is in PbTe and Bi₂Te₃.", "With spin–orbit coupling a gap in r²SCAN+rVV10 is usually too narrow, so it needn't be nearer the real one than the gap without."], "values": {"has_imaginary_modes": false, "highest_frequency_cm-1": 203, "optical_frequencies_at_gamma_cm-1": [38, 46, 47, 50, 53, 56, 60, 62, 66, 67, 70, 72, 72, 78, 78, 85, 86, 86, 88, 92, 96, 146, 154, 180, 182, 196, 196], "highest_longitudinal_frequency_at_gamma_cm-1": 203, "frequencies_at_zone_boundary_cm-1": {"q = (1, 0, 1/2) ≡ (0, 1, 1/2)": [17, 17, 38, 38, 46, 46, 48, 48, 52, 52, 66, 66, 73, 73, 73, 73, 78, 78, 79, 79, 85, 85, 103, 103, 153, 153, 183, 183, 196, 196], "q = (0, 0, 1/2)": [19, 19, 33, 33, 34, 34, 54, 54, 54, 54, 67, 67, 69, 69, 75, 75, 78, 78, 80, 80, 90, 90, 101, 101, 154, 154, 184, 184, 196, 196], "q = (1, 0, 0) ≡ (0, 1, 0)": [21, 28, 32, 35, 39, 46, 49, 52, 52, 60, 60, 67, 68, 69, 70, 76, 76, 79, 83, 85, 86, 89, 100, 106, 146, 153, 181, 185, 196, 197], "q = (1/2, 1/2, 1/2)": [24, 24, 44, 44, 50, 50, 57, 57, 59, 59, 65, 65, 73, 73, 76, 76, 79, 79, 84, 84, 90, 90, 92, 92, 152, 152, 181, 181, 200, 200], "q = (1/2, 1/2, 0)": [34, 38, 42, 48, 48, 51, 55, 58, 59, 61, 65, 67, 70, 71, 73, 73, 74, 81, 83, 86, 88, 91, 93, 95, 150, 150, 179, 182, 197, 201]}, "dispersion_cm-1": {"(ζ, 0, 0)": {"ζ = 0": [0, 0, 0, 38, 46, 47, 51, 53, 56, 60, 62, 66, 67, 70, 72, 72, 78, 78, 86, 86, 88, 92, 96, 106, 146, 154, 180, 182, 196, 203], "ζ = 1/2*": [34, 38, 42, 46, 50, 51, 55, 58, 60, 60, 66, 68, 68, 68, 73, 75, 76, 80, 83, 84, 89, 92, 92, 95, 150, 150, 179, 182, 197, 201], "ζ = 1": [21, 28, 32, 35, 39, 46, 49, 52, 52, 60, 60, 67, 68, 69, 70, 76, 76, 79, 83, 85, 86, 89, 100, 106, 146, 153, 181, 185, 196, 197]}, "(0, ζ, 0)": {"ζ = 0": [0, 0, 0, 38, 46, 47, 50, 53, 56, 60, 63, 67, 67, 70, 72, 72, 78, 78, 85, 86, 88, 90, 96, 108, 146, 155, 182, 184, 196, 196], "ζ = 1/2*": [12, 16, 23, 39, 43, 44, 48, 53, 56, 60, 62, 67, 68, 69, 71, 74, 77, 78, 84, 86, 86, 89, 98, 107, 146, 154, 182, 185, 196, 197], "ζ = 1": [21, 28, 32, 35, 39, 46, 49, 52, 52, 60, 60, 67, 68, 69, 70, 76, 76, 79, 83, 85, 86, 89, 100, 106, 146, 153, 181, 185, 196, 197]}, "(0, 0, ζ)": {"ζ = 0": [0, 0, 0, 39, 46, 47, 50, 53, 58, 60, 62, 66, 67, 71, 72, 72, 78, 78, 85, 86, 87, 92, 96, 104, 152, 154, 180, 184, 196, 196], "ζ = 1/4*": [13, 18, 18, 36, 38, 43, 48, 51, 58, 63, 63, 67, 67, 71, 71, 75, 77, 78, 83, 83, 88, 91, 98, 103, 153, 154, 181, 184, 196, 196], "ζ = 1/2": [19, 19, 33, 33, 34, 34, 54, 54, 54, 54, 67, 67, 69, 69, 75, 75, 78, 78, 80, 80, 90, 90, 101, 101, 154, 154, 184, 184, 196, 196]}}, "density_of_states": {"bin_width_cm-1": 20, "percent_of_modes": [2, 9, 20, 28, 20, 1, 0, 7, 1, 11, 1]}, "mean_frequency_cm-1": 87, "mean_frequency_by_element_cm-1": {"Ba": 72, "Ca": 165, "Bi": 64}, "debye_temperature_of_the_mean_frequency_K": 168, "widest_gap_cm-1": 38, "branch_groups": [{"branches": 24, "range_cm-1": [0, 108], "kinetic_energy_percent": {"Ba": 49, "Bi": 48}}, {"branches": 2, "range_cm-1": [146, 155], "kinetic_energy_percent": {"Ca": 86}}, {"branches": 2, "range_cm-1": [179, 185], "kinetic_energy_percent": {"Ca": 90}}, {"branches": 2, "range_cm-1": [196, 203], "kinetic_energy_percent": {"Ca": 91}}], "zero_point_energy_meV_per_atom": 16.2, "vibrational_free_energy_meV_per_atom": {"50 K": 14, "100 K": 4, "200 K": -31, "298 K": -77, "600 K": -266, "1000 K": -575}, "vibrational_entropy_J_per_K_mol_atoms": {"50 K": 11.9, "100 K": 25.0, "200 K": 40.8, "298 K": 50.5, "600 K": 67.8, "1000 K": 80.5}, "isochoric_heat_capacity_J_per_K_mol_atoms": {"50 K": 15.7, "100 K": 21.4, "200 K": 23.9, "298 K": 24.5, "600 K": 24.8, "1000 K": 24.9}, "isochoric_specific_heat_at_298_K_J_per_g_K": 0.167, "mean_on_site_force_constant_N_per_m": {"Ba": 46, "Ca": 68, "Bi": 61}, "rms_displacement_along_one_axis_at_298_K_Å": {"Ba": 0.139, "Ca": 0.126, "Bi": 0.129}, "rms_displacement_along_one_axis_at_0_K_Å": {"Ba": 0.045, "Ca": 0.055, "Bi": 0.039}, "rms_displacement_by_axis_at_298_K_Å": {"Ba": {"a": 0.125, "b": 0.14, "c": 0.15}, "Ca": {"a": 0.114, "b": 0.124, "c": 0.139}, "Bi": {"a": 0.111, "b": 0.127, "c": 0.147}}}, "structure": {"cell": {"a": 5.169, "b": 19.292, "c": 8.694}, "sites": [["Ba", "4a", 0, 0.0361, 0], ["Ba", "4a", 0, 0.2018, 0.3338], ["Ca", "4a", 0, 0.404, 0.1521], ["Bi", "4a", 0, 0.1762, 0.7428], ["Bi", "4a", 0, 0.438, 0.7903]], "relaxed_in": "r²SCAN+rVV10", "starting_structure": "a calculated one from the Alexandria database"}, "ground_state": {"method": "r²SCAN+rVV10", "program": "dft", "energy_above_hull_meV_per_atom": 1, "magnetic_order": "none"}, "notes_on_the_results": {"notes": ["The zone's boundary is listed only where a wave doubles the cell. The softest mode there has 53% of its kinetic energy on Bi and 43% on Ba. Ba moves furthest."]}, "run_times": {"this_property": ["r²SCAN+rVV10 single point (10 atoms, 48 k-points): 21 s on 4 vCPUs (AMD EPYC).", "r²SCAN+rVV10 single point, 80 runs: from 7 s (10 atoms, 48 k-points) to 26 s (20 atoms, 24 k-points) on 16 vCPUs (AMD EPYC), summing to 24 min.", "r²SCAN DFPT permittivity and Born charges with their ground state (10 atoms, 48 k-points, 324-point k-mesh for the density and further k-points of its own for the field's response): 1.9 min on 16 vCPUs (AMD EPYC).", "phonopy, phonon spectrum and thermal properties from given force constants (10 atoms): 2 s on 4 vCPUs (AMD EPYC).", "phonopy, phonon density of states from given force constants (10 atoms): 2 s on 4 vCPUs (AMD EPYC).", "phonopy, phonon dispersion from given force constants (10 atoms): 1 s on 4 vCPUs (AMD EPYC).", "Together these used 7.0 vCPU-hours."]}}